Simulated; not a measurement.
{"formula": "Sr2Ga", "space_group": "I4/mmm", "property": "electric field gradients and quadrupole couplings", "method": {"name": "r²SCAN+rVV10", "program": "dft", "known_error": "In our tests on 74 crystals, 83 quadrupole couplings of various elements lay typically 10% from the measured ones, and within 25% four times in five, though small ones can be far off."}, "notes": ["The gradients are for atoms at rest. Vzz is the tensor's principal value of largest size. A coupling is the size of eQVzz/h, for the isotope's tabulated quadrupole moment Q (Stone, IAEA, INDC(NDS)-0833, 2021)."], "caution": "Some of these results are doubtful; see the notes after them.", "values": {"sites": {"Sr": {"Vzz_1e21_V_per_m2": 0.83, "asymmetry": 0.0, "isotope": "87Sr", "quadrupole_coupling_size_MHz": 6.14, "highest_NQR_line_MHz": 1.02}, "Ga": {"Vzz_1e21_V_per_m2": -2.01, "asymmetry": 0.0, "Vzz_axis": "along c", "isotope": "69Ga", "quadrupole_coupling_size_MHz": 8.32, "highest_NQR_line_MHz": 4.16}}}, "structure": {"cell": {"a": 3.926, "c": 14.3}, "sites": [["Sr", "4e", 0, 0, 0.3715], ["Ga", "2a", 0, 0, 0]], "relaxed_in": "r²SCAN+rVV10", "starting_structure": "a calculated one from the Alexandria database"}, "ground_state": {"method": "r²SCAN+rVV10", "program": "dft", "energy_above_hull_meV_per_atom": 39, "magnetic_order": "none"}, "notes_on_the_results": {"notes": ["By Löwdin's projections, Ga's p orbital along the axis of Vzz holds 0.88 electrons, and the two across it 0.70 each on average. These counts move charge from anions to cations, so they compare only between sites with like neighbours, and to about 0.03 electron. In our tests an imbalance of under 0.2 electron followed the gradient poorly.", "At Sr, a coarser mesh of k-points may change the gradient by up to a quarter, or by 0.04 × 10²¹ V/m² where it is small.", "The remaining notes are on the crystal's structure and ground state.", "Another structure of this formula, one from Alexandria in space group C2/m, lies 26 meV per atom below the crystal."]}, "run_times": {"this_property": ["r²SCAN+rVV10 single point with electric field gradients (3 atoms, 9,216 k-points): 21 s on 16 vCPUs (Intel Xeon).", "r²SCAN+rVV10 single point with electric field gradients (3 atoms, 3,888 k-points): 25 s on 4 vCPUs (Intel Xeon).", "r²SCAN+rVV10 single point (3 atoms, 1,944 k-points): 22 s on 4 vCPUs (Intel Xeon).", "Together these used 8.7 vCPU-minutes."]}}